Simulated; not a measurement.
{"material": "amorphous Sb₄₂Se₅₈", "nominal_atomic_percent": {"Sb": 42.0, "Se": 58.0}, "how_its_cells_were_made": "A learned potential (a NEP) cooled 6 melts of about 100 atoms (starting temperature 1200 K) at 0.7 to 2.1 K/ps, under 0.3 GPa, and another, PET-MAD, annealed them. VASP, in r²SCAN+rVV10 without spin, then relaxed each glass's atoms and volume at 0 K. The melts were cooled under a load, which was chosen to bring six trial glasses near their measured densities. So fast a quench leaves more disorder than a real glass has, and the composition may really crystallise or unmix.", "remarks": ["Some of these results are doubtful; see the notes after them."], "cell": "Number 5 of 5. One cell's values scatter about the glass's.", "atoms_in_the_cell": {"Sb": 42, "Se": 58}, "structure": {"method": "A learned potential's quench, last relaxed in r²SCAN+rVV10 by our DFT code.", "cubic_cell_side_angstrom": 14.595, "positions_angstrom": {"Sb": [[1.14, 4.7, 2.73], [6.83, 2.23, 14.48], [3.41, 12.19, 8.23], [2.98, 11.93, 11.75], [6.15, 10.27, 9.74], [7.5, 1.85, 6.71], [4.63, 4.42, 11.22], [8.73, 13.47, 3.72], [9.54, 2.04, 0.79], [4.28, 13.46, 13.89], [11.26, 13.11, 14.2], [9.47, 10.28, 1.69], [5.89, 9.71, 2.92], [10.4, 5.51, 3.01], [13.63, 10.69, 9.04], [13.7, 4.39, 5.97], [7.79, 11.88, 6.93], [12.24, 6.6, 11.44], [10.15, 9.32, 10.04], [12.67, 11.89, 3.13], [12.38, 4.17, 14.43], [1.5, 8.28, 10.5], [1.11, 9.36, 6.19], [1.63, 10.02, 0.18], [11.91, 8.55, 4.8], [10.9, 2.46, 8.04], [4.43, 6.44, 4.3], [6.6, 3.14, 3.49], [3.83, 1.3, 8.86], [1.98, 13.73, 6.22], [7.92, 1.96, 10.78], [13.81, 0.63, 5.64], [8.16, 7.63, 1.44], [1.65, 6.04, 13.72], [8.81, 5.69, 9.99], [0.01, 2.39, 9.3], [0.31, 13.45, 1.95], [3.57, 5.83, 7.9], [3.56, 2.64, 0.83], [7.09, 10.59, 13.14], [14.1, 0.09, 12.35], [4.81, 13.04, 4.08]], "Se": [[12.67, 11.1, 0.6], [2.33, 0.35, 0.0], [3.56, 8.26, 8.88], [5.42, 11.25, 6.0], [11.22, 10.88, 8.22], [5.33, 13.77, 8.99], [3.8, 1.96, 11.41], [9.14, 0.42, 8.18], [8.48, 0.47, 12.73], [6.49, 4.57, 1.38], [0.98, 3.44, 0.43], [14.41, 8.45, 4.11], [5.86, 1.0, 2.19], [0.43, 1.0, 3.27], [1.21, 5.8, 10.77], [11.96, 2.53, 5.32], [7.9, 12.49, 1.49], [2.32, 12.14, 4.19], [5.83, 8.41, 0.61], [7.73, 11.93, 10.93], [3.8, 11.41, 0.84], [9.14, 2.47, 3.37], [8.88, 4.01, 6.91], [3.22, 3.22, 3.33], [11.23, 14.04, 3.1], [9.71, 6.89, 12.13], [2.21, 6.79, 1.67], [13.17, 4.51, 8.54], [14.17, 8.28, 8.06], [11.16, 6.11, 5.48], [3.68, 8.91, 3.93], [13.19, 0.31, 0.25], [2.13, 6.17, 5.75], [10.67, 7.09, 8.7], [13.42, 2.5, 11.72], [12.58, 9.19, 11.38], [0.94, 2.46, 6.32], [10.15, 3.47, 10.63], [5.73, 2.99, 8.28], [7.07, 4.15, 12.19], [4.15, 5.22, 13.6], [4.18, 0.49, 5.45], [7.34, 7.73, 3.93], [12.52, 4.14, 2.43], [9.62, 10.19, 13.68], [1.8, 13.45, 10.02], [5.71, 6.45, 6.59], [9.25, 11.2, 4.89], [0.74, 11.64, 13.0], [13.07, 0.47, 8.59], [2.87, 8.48, 13.06], [12.01, 13.19, 11.74], [14.39, 11.63, 6.55], [11.49, 7.9, 2.31], [7.92, 9.46, 7.92], [9.8, 4.5, 14.51], [12.95, 6.68, 14.0], [6.44, 8.55, 11.63]]}}, "density": {"method": "The volume that VASP's r²SCAN+rVV10 gave after the learned potential's quench.", "known_error": "It was about 4% under the measured density in 32 chalcogenide glasses and films.", "g_per_cm3": 5.18}, "thermal_conductivity": {"method": "Calculated by the harmonic theory of Allen and Feldman, in r²SCAN+rVV10 without spin, by our plane-wave PAW DFT code. That relaxed the cell's atoms again at its volume, to 0.003 eV/Å, and found its force constants by perturbation theory, at 300 eV and Γ. They were interpolated to 4×4×4 wavevectors, with the long-ranged forces of the Born charges. A mode's diffusivity sums its couplings to the others by the heat flux, and we gave that sum's delta function a Gaussian's standard deviation of 0.33 meV, which is four spacings of the lower half of the modes. The modes have Bose–Einstein statistics, and the structure is frozen at every temperature. Anharmonicity, the long free paths of sound waves, any electrons' heat and a film's interfaces are left out.", "known_error": "It usually reads low, and it failed its check on changes. For about 35 chalcogenide glasses and films at room temperature, it gave a median of about 0.75 of the measured value, and 0.6 to 1.15 for eight in ten. Most bulk selenides read about 0.7, as did Ge₂Sb₂Te₅, the best-measured film, while one laboratory's films and two Te-rich glasses mostly read high. It followed the changes among bulk Ge–Ga–Se glasses, but among like tellurides it did worse than assuming none. Other temperatures are unchecked, and many such glasses soften or crystallise below 600 K.", "at_300_k_w_per_m_k": 0.153, "along_x_y_and_z_at_300_k_w_per_m_k": [0.155, 0.128, 0.175], "by_temperature_w_per_m_k": {"100 K": 0.137, "150 K": 0.146, "200 K": 0.15, "250 K": 0.152, "300 K": 0.153, "400 K": 0.154, "500 K": 0.154, "600 K": 0.155}}, "dielectric_response": {"method": "Perturbation theory in r²SCAN+rVV10 by our DFT code, on one shifted k-point, with the ions' part from the harmonic modes at Γ. One soft mode can dominate that part in a cell.", "known_error": "These weren't checked against measurements, and defect levels in a quenched cell's gap can inflate them. In 99 chalcogenide cells the electronic constant was a median 6% above that of a method in VASP, and the static one 9%. In this cell, the program warned that the k-points may be too few for this response.", "electronic_dielectric_constant": 10.5, "static_dielectric_constant": 25.7, "mean_born_charges_e": {"Sb": 2.81, "Se": -2.03}}, "notes_on_the_results": {"remarks": ["3 of the 6 melts showed Bragg peaks at first, and ended amorphous only when cooled again, faster.", "1 of the 6 melts ended with crystallites or stacked layers, and is left out."]}, "run_times": ["r²SCAN+rVV10 relaxation, perturbation theory with a field and Allen–Feldman sums in our DFT code (100 atoms): 1,135 s on 16 vCPUs (AMD EPYC)."]}